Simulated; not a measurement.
{"formula": "NiIrO4", "space_group": "Cmmm", "property": "magnetic moments under pressure", "method": {"name": "r²SCAN+U (U = 2.4 eV on Ni), from cells of slightly less and more volume with the shape and atoms relaxed, at 0 K", "program": "dft", "known_error": "In our tests of r²SCAN on three strongly magnetic metals, the net moment's fall with pressure was within 12% of the measured one in two of them, but three times too small in YFe₂, and in 29 crystals whose d ln m/d ln V was 1 or more, another meta-GGA found no magnetic order in half, and typically differed by a factor of two in the rest."}, "notes": ["The values leave out spin–orbit coupling.", "The remaining notes are on the crystal's structure and ground state.", "r²SCAN+U can choose the wrong magnetic order, or give one to a crystal that really has none."], "caution": "The crystal's structure or ground state is in some doubt; see the notes after the results.", "values": {"log_moment_slope_with_log_volume": 1.24, "hydrostatic_bulk_modulus_GPa": 186}, "structure": {"cell": {"a": 6.235, "b": 6.466, "c": 3.083}, "sites": [["Ni", "2a", 0, 0, 0], ["Ir", "2c", 0.5, 0, 0.5], ["O", "4h", 0.2052, 0, 0.5], ["O", "4i", 0, 0.3093, 0]], "relaxed_in": "r²SCAN+U (U = 2.4 eV on Ni)", "starting_structure": "a calculated one, made by putting other elements into a structure from the Materials Project or the Crystallography Open Database and relaxing it with the learned potential PET-OMat"}, "ground_state": {"method": "r²SCAN+U", "program": "dft", "energy_above_hull_meV_per_atom": 0, "magnetic_order": "antiferromagnetic"}, "notes_on_the_results": {"notes": ["With 2% less and more volume (steps of 0.02 in ln V), and the shape and atoms relaxed, in the same magnetic order, the pressure changes by +3.93 and −3.52 GPa, which is a bulk modulus of 186 GPa. Each 1% of volume changes a by 0.34%, b by 0.50% and c by 0.17%.", "The integral of the spin density's size, which is 0.41 μB per atom, changes by −2.54% when squeezed and by +2.41% when stretched, so d ln m/d ln V is 1.24.", "The remaining notes are on the crystal's structure and ground state.", "The crystal comes out as a metal with its U, which suits insulators: a U favours moments, and an order of charges or orbitals that would open a gap can be missed.", "Spin–orbit coupling takes the ground state's density of states at the Fermi level from 0.25 to 0.13 per eV per atom."]}, "run_times": {"this_property": ["r²SCAN+U relaxation in a fixed cell, 6 runs (12 atoms, 720 k-points, spin-polarised): from 22 s (2 steps) to 72 s (4 steps) on 16 vCPUs (AMD EPYC), summing to 3.7 min."]}}